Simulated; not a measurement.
{"formula": "Tl3SeF", "space_group": "P2_1/m", "property": "orbital make-up of the electronic states", "method": {"name": "r²SCAN+rVV10, with Löwdin's projections of the states", "program": "our DFT code", "known_error": "In our tests on 61 crystals, our DFT code and VASP agreed within 0.05 eV on a centre and 1 point on a share nine times in ten, but another choice of orbitals often changes a share by 10 to 60% of itself, and typically moves a centre by 0.1 eV, or by 0.3 for an early metal's d and 0.7 for a metal's p."}, "notes": ["Our DFT code projects the states on free atoms' orbitals, made orthogonal by Löwdin's method, and our own script averages over energy, so counts and shares are approximate.", "A shell's centre is the mean energy of the middle 80% of its filled states, over all its element's atoms, and its marks are the means around their 10% and 90% points. Its count includes its share of the bonds, so a formally empty shell has one too.", "What a shell has below the lowest energy that is counted, as in the 2s bands of N, O and F, is left out, so its count can be short.", "Energies are from the valence-band top, and states are counted down to −12 eV, or −17 for Tl 6s. A shell may have gaps between its marks, so its centre is a mean and needn't be a level. Weight in a distant band can pull a mark far out, and the centre too.", "The shares of the highest filled and the lowest empty state are means over any states that are degenerate with them. Those within 0.3 eV can differ, since a flatter band nearby can outweigh that state.", "The rest of the states lies in shells that aren't named, such as most elements' outer s, or in no orbital, as between the atoms.", "These states are calculated without spin–orbit coupling, which would split Se 4p and Tl 6p.", "The remaining notes are on the crystal's structure and ground state.", "With spin–orbit coupling a gap in r²SCAN+rVV10 is usually too narrow, so it needn't be nearer the real one than the gap without."], "caution": "The crystal's structure or ground state is in some doubt; see the notes after the results.", "values": {"filled_shells": {"Tl 6s": {"electrons_per_atom": 1.7, "centre_eV": -4.94, "lower_mark_eV": -7.0, "upper_mark_eV": -1.4}, "Tl 6p": {"electrons_per_atom": 0.9, "centre_eV": -3.53, "lower_mark_eV": -7.2, "upper_mark_eV": -1.1}, "Se 4p": {"electrons_per_atom": 4.5, "centre_eV": -2.1, "lower_mark_eV": -5.5, "upper_mark_eV": -0.9}, "F 2p": {"electrons_per_atom": 5.6, "centre_eV": -4.58, "lower_mark_eV": -6.5, "upper_mark_eV": -3.1}}, "shares_within_0.3_eV_of_the_valence_band_top_percent": {"Se 4p": 41, "Tl 6s": 34, "Tl 6p": 21, "F 2p": 3, "the rest": 1}, "shares_within_0.3_eV_of_the_conduction_band_bottom_percent": {"Tl 6p": 78, "Se 4p": 4, "Tl 6s": 4, "F 2p": 1, "the rest": 12}, "shares_of_the_highest_filled_state_percent": {"Se 4p": 40, "Tl 6s": 38, "Tl 6p": 19, "F 2p": 2, "the rest": 1}, "shares_of_the_lowest_empty_state_percent": {"Tl 6p": 82, "Se 4p": 2, "F 2p": 2, "Tl 6s": 1, "the rest": 13}}, "structure": {"cell": {"a": 7.741, "b": 4.213, "c": 8.44, "beta": 96.03}, "sites": [["Tl", "2e", 0.0295, 0.25, 0.2078], ["Tl", "2e", 0.6131, 0.25, 0.8448], ["Tl", "2e", 0.714, 0.25, 0.4587], ["Se", "2e", 0.2357, 0.25, 0.8977], ["F", "2e", 0.4049, 0.25, 0.4051]], "relaxed_in": "r²SCAN+rVV10", "starting_structure": "a calculated one from the Alexandria database"}, "ground_state": {"method": "r²SCAN+rVV10", "program": "our DFT code", "energy_above_hull_meV_per_atom": 52, "magnetic_order": "none"}, "notes_on_the_results": {"notes": ["The remaining notes are on the crystal's structure and ground state.", "The crystal's strongest bonds, judged by their lengths, formed layers before its relaxation, and now form a three-dimensional network.", "In r²SCAN+rVV10, a gap as narrow as this crystal's is often half the real one, or less."]}, "run_times": {"this_property": ["Our DFT code, r²SCAN+rVV10 single point with density of states (10 atoms, 112 k-points, 728-point k-mesh for the density of states): 33 s on 16 vCPUs (Intel Xeon)."]}}